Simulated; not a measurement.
{"formula": "CaLa2BiO6", "space_group": "R3", "property": "effective masses", "method": {"name": "r²SCAN without spin–orbit coupling or phonons, as the bare bands' conductivity masses, averaged over each edge's carriers at 300 K", "program": "The DFT code and BoltzTraP2 26.3.1"}, "notes": ["A carrier's mass is the harmonic mean over directions.", "The distance to the next band is the least at one k-point, among the states within 0.1 eV of the edge.", "The moments are held in their order, which a real crystal may have lost at 300 K. Another order, even of nearly the same energy, can halve or double a heavy mass.", "Values are capped at 50 mₑ. A heavier mass is only rough, and the interpolation's noise can make it far too light.", "The remaining notes are on the crystal's structure and ground state.", "r²SCAN can choose the wrong magnetic order, or give one to a crystal that really has none."], "caution": "Some of these results are doubtful; see the notes after them.", "structure": {"cell": {"a": 6.061, "c": 15.104}, "sites": [["Ca", "3a", 0, 0, 0], ["La", "3a", 0, 0, 0.2275], ["La", "3a", 0, 0, 0.7276], ["Bi", "3a", 0, 0, 0.5043], ["O", "9b", 0.0239, 0.7328, 0.6024], ["O", "9b", 0.0293, 0.3048, 0.1062]], "relaxed_in": "r²SCAN", "starting_structure": "a calculated one from the Alexandria database"}, "values": {"electron_mass_mₑ": 23, "electron_masses_by_direction_mₑ": {"in the ab plane": 19, "along c": 34}, "electron_density_of_states_mass_mₑ": 15, "effective_density_of_conduction_states_at_300_K_per_cm3": 1.5e+21, "distance_to_the_next_conduction_band_of_its_spin_eV": 3.33, "hole_mass_mₑ": 13, "hole_masses_by_direction_mₑ": {"in the ab plane": 9.2, "along c": "over 50"}, "hole_density_of_states_mass_mₑ": 13, "effective_density_of_valence_states_at_300_K_per_cm3": 1.2e+21, "distance_to_the_next_valence_band_of_its_spin_eV": 1.35}, "ground_state": {"method": "r²SCAN", "program": "dft", "energy_above_hull_meV_per_atom": 97, "magnetic_order": "antiferromagnetic", "kind_of_order_is_decided_in_this_method": false}, "notes_on_the_results": {"notes": ["Holes: 9.17 mₑ in the ab plane and 180 along c, with a harmonic mean of 13.4. Their density-of-states mass, with all bands and valleys, is 13.0 mₑ. At the edge's own wavevector, the next band of its spin lies 1.53 eV lower. Among the states within 0.1 eV of the edge, that vertical distance falls to about 1.35 eV.", "The gap of these bands, 0.52 eV, is well under HSE06's, 1.20, so their edges may be other states than the real ones, or have other shapes.", "The magnetic cell is twice as large as the crystal's primitive cell. That folds the bands, so the next band can be the same one, brought from another wavevector.", "The remaining notes are on the crystal's structure and ground state.", "The magnetic order is undecided, since the lowest states are too close to rank with confidence.", "The gap depends on the order: in r²SCAN and on the same k-points, another state, with a net moment of 1.0 μB per formula unit, has a gap that is 0.27 eV narrower.", "Where a spin is spread over several atoms, as here, the gap in r²SCAN was typically about half of HSE06's in our tests.", "By the formula's charges, its Bi has a partly filled s shell, so in the real crystal those ions may split into two valences, and have no moments. In our tests the lowest forms of BaBiO₃, SrBiO₃ and BiO₂ had two Bi sites and no moments."], "on_the_method": {"known_error": "We have no test on magnets or on bands as narrow as its electrons' and holes', whose masses depend strongly on the functional, and whose real carriers often hop as small polarons."}}, "run_times": {"this_property": ["r²SCAN single point with band energies, 5 runs (20 atoms, 108 k-points, spin-polarised): from 11 s (bands at 2 k-points) to 1.8 min (bands at 320 k-points) on 16 vCPUs, summing to 4.6 min.", "BoltzTraP2, band interpolation and Boltzmann transport (20 atoms, 4 bands, 77 irreducible k-points): 3 s on 4 vCPUs (Intel Xeon).", "Together these used 74 vCPU-minutes."]}}